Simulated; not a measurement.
{"formula": "CsCl3", "space_group": "Pnma", "property": "Bader charges", "method": {"name": "r²SCAN+rVV10, with Bader's analysis of the density", "program": "our DFT code", "known_error": "In our tests on over 100 crystals, our DFT code's and VASP's mean charges of an element differed by 0.01 e in the median, and by about 0.3 e at most, in perchlorates, where our DFT code's match a calculation with all the electrons."}, "notes": ["Sites are numbered by element in the order of the structure's list, and are given only where an element's atoms differ by 0.05 e or more.", "A Bader charge is not an oxidation state: in a salt it's usually smaller, and in an alloy it also counts how the atoms share the space.", "Our own script averages the atoms' charges, and gives any maximum of the density on a bond between two like atoms of a non-metal or metalloid to those atoms.", "The remaining notes are on the crystal's structure and ground state.", "DFT overbinds the Cl₃⁻ ion. In our test of the free ion, Cl⁻ and Cl₂ bind by 1.07 eV in CCSD(T), but by 1.50 in r²SCAN and 1.29 in HSE06. So a crystal that holds it can seem more stable than it is, by about that difference for each ion. In our tests on three salts of Br₃⁻ and I₃⁻, which are measured from the solid halogens, r²SCAN and HSE06 differed by under 0.1 eV, against 0.6 to 0.7 for those of F₃⁻.", "The gap of a halide in r²SCAN+rVV10 is typically 25 to 35% too narrow, by our tests."], "structure": {"cell": {"a": 8.947, "b": 6.252, "c": 9.337}, "sites": [["Cs", "4c", 0.1939, 0.25, 0.0502], ["Cl", "4c", 0.1122, 0.25, 0.5742], ["Cl", "4c", 0.3092, 0.25, 0.3949], ["Cl", "4c", 0.4417, 0.25, 0.7557]], "relaxed_in": "r²SCAN+rVV10", "starting_structure": "a calculated one, made by putting other elements into a structure from the Materials Project or the Crystallography Open Database and relaxing it with the learned potential PET-OMat"}, "values": {"mean_charges_e": {"Cs": 0.88, "Cl": -0.29}, "charges_of_unlike_sites_e": {"Cl1": -0.05, "Cl2": -0.53, "Cl3": -0.3}, "mean_basin_volumes_Å3": {"Cs": 36.7, "Cl": 30.5}}, "ground_state": {"method": "r²SCAN+rVV10", "program": "our DFT code", "energy_above_hull_meV_per_atom": 0, "magnetic_order": "none"}, "run_times": {"this_property": ["Our DFT code, r²SCAN+rVV10 single point with Bader charges (16 atoms, 72 k-points): 11 s on 16 vCPUs (AMD EPYC)."]}}